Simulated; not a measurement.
{"property": "adsorption energy", "adsorbate": "C4F8", "adsorbate_name": "octafluorocyclobutane", "adsorbate_formula": "C4F8", "surface": "bare hexagonal La₂O₃(0001)", "series": ["Adsorption of the fluorocarbons on bare hexagonal La₂O₃(0001), changing the carbon frame", "Adsorption of C4F8 on bare oxides, changing the oxide"], "definition": "The energy of the slab with one adsorbate, less those of the relaxed clean slab and the free adsorbate, so that a negative one means binding. It has no zero-point, thermal or spin–orbit term.", "method": "Plane-wave PAW DFT, with a dipole correction and Gaussian smearing of 0.01 eV, extrapolated to none. r²SCAN+rVV10 relaxed the slabs at a cutoff of 570 eV with the Γ point. rev-vdW-DF2, RPBE-D3, HSE06-D3 and ωB97M-V are self-consistent single points on those structures, at 510 eV (570 for ωB97M-V). D3 is the dftd3 library's, with zero damping for RPBE and Becke–Johnson damping for HSE06. The free adsorbate is in a box, at Γ, relaxed from a conformer that the learned potential OrbMol chose. The DFT code's cutoffs are the middle of a smooth edge, and its single points have its search for lower electronic states. The slab's runs have no spin, and that with the adsorbate was tested for a magnetic state.", "slab": "The slab was cut from the bulk crystal, with 2 layers of five planes, of which the lowest is held. Its back is bare and relaxed. Its cell has 54 O and 36 La, and one adsorbate on one side, which is 0.83 per nm².", "search": "The learned potential PET-MAD with D3 and another learned potential proposed poses from 240 starts and 48 further moves. DFT took a few steps in 10 trials, and went on to relax 3. The search was for the whole molecule, and didn't look for its reactions, whose products may lie much lower. Starts were put in contact, so a barrier may lie between the gas and a structure here.", "known_errors": "Against 25 measured energies of small molecules on bare MgO, TiO₂ and ZnO, r²SCAN+rVV10 passed our check. It missed them by 0.12 eV on average (20% of their mean), always binding too strongly, and changes between like cases by 0.08 eV (23%). The other methods' errors in the energies were 9% in rev-vdW-DF2, 17% in RPBE-D3, 24% in HSE06-D3 and 19% in ωB97M-V. None of those adsorbates had F, so this case counts as unchecked. In 76 adsorptions of molecules on silicon and, less often, its oxide and nitride, mostly weak ones, the mean differences from our values corrected to CCSD(T) were 8% (0.05 eV) for r²SCAN+rVV10, 10% for rev-vdW-DF2, 12% for ωB97M-V, 15% for RPBE-D3 and 17% for HSE06-D3. In 70 random cases, two searches that were at least as thorough as this one differed by over 0.05 eV in five (by up to 1.2 eV, or about 50%), and in a sixth only one of them found a minimum with the molecule whole. So a lower structure is missed in a few per cent or more. In 25 cases, 1.3 to 2 times the area moved the energy by 0.02 eV on average (1%), and 0.19 at most. In 27 cases on nine crystalline faces, a slab half as thick again moved it by 0.01 eV on average (1%) and 0.08 at most, but on rutile TiO₂(110) the thickness moved it by up to 0.3 eV (12%).", "adsorption_energy_eV": {"r²SCAN+rVV10": -0.59, "rev-vdW-DF2": -0.39, "RPBE-D3": -0.26, "HSE06-D3": -0.51, "ωB97M-V": -0.59}, "agreement": "The 5 functionals agree on the sign. They span 0.33 eV, or 56% of r²SCAN+rVV10's value.", "log10_of_the_desorption_rate_per_s": {"about": "Only an estimate, which takes the binding energy for the barrier. Its prefactor of 1e16 per second is assumed, and could be off by two or three powers of ten. Each 0.1 eV of error in the energy is about another, and r²SCAN+rVV10 mostly binds too strongly, so the true rate is probably higher, and may lie outside the range. A reaction may come first.", "150 °C": {"r²SCAN+rVV10": 9, "range_over_the_functionals": [9, 13]}, "300 °C": {"r²SCAN+rVV10": 11, "range_over_the_functionals": [11, 14]}}, "in_r²SCAN+rVV10": {"geometry": {"about": "A bond here is a distance within 0.4 Å of the sum of two covalent radii, or 0.3 Å with H.", "binding": "2 of its F are each bonded to 1 La of the surface.", "bonds_to_the_surface": {"adsorbate F (which had bonds to 1 C) to surface La (which had bonds to 6 O)": {"ang": [2.99, 2.99], "bond_index_ICOBI": [0.08, 0.08]}}, "height_of_its_lowest_F_over_the_outermost_O_ang": 2.24, "its_most_changed_bonds_free_and_adsorbed_ang": {"C–F": [[1.331, 1.342], [1.34, 1.334], [1.34, 1.334], [1.331, 1.337]]}, "largest_move_in_the_slab_but_for_H_ang": {"O": 0.07}, "shortest_distance_to_its_periodic_images_ang": 8.62}, "parts_of_the_energy_eV": {"straining_the_slab": 0.0, "straining_the_adsorbate": 0.02, "joining_the_two_in_those_shapes": -0.61}, "rVV10's_term_within_the_whole_eV": -0.34, "bader_charges_e": {"net_on_the_adsorbate's_atoms": -0.06, "at_its_closest_bonds_before_and_after": {"adsorbate F (which had bonds to 1 C)": [-0.65, -0.67], "surface La (which had bonds to 6 O)": [2.09, 2.09]}}, "dipole_of_the_free_adsorbate_debye": 0.0, "shift_of_the_vacuum_level_on_adsorption_eV": -0.15, "structure": {"about": "In Å, from the slab's nearest atom, with z along the outward normal.", "cell_ang": [[11.786, 0.0, 0.0], [-5.893, 10.207, 0.0], [0.0, 0.0, 31.0]], "adsorbate": ["F -1.52 -0.69 2.38", "C -0.27 -0.75 2.86", "F 0.41 -1.77 2.30", "C -0.22 -0.78 4.44", "F -1.42 -0.72 5.01", "F 0.48 -1.80 4.94", "C 0.56 0.59 4.44", "F 1.79 0.51 4.94", "F -0.12 1.59 5.00", "C 0.52 0.61 2.86", "F -0.16 1.66 2.37", "F 1.73 0.54 2.31"], "nearest_atoms_of_the_slab": ["O 0.00 0.00 0.00", "La 0.00 2.29 -0.55", "La -1.98 -1.14 -0.54", "O 1.97 -3.40 0.07", "O 3.93 0.00 0.07", "La 1.98 -1.14 -0.54", "O -1.97 3.40 0.07", "O -3.93 0.00 0.07", "O 1.96 3.40 0.08", "O -1.97 -3.40 0.08"]}}, "orbital_levels_from_the_vacuum_eV": {"about": "A thin slab's edges differ from a thick crystal's, and may be those of either face. An empty level within 1.2 eV of the vacuum is left out.", "r²SCAN+rVV10": {"clean_slab_over_the_whole_zone": {"highest_filled": -5.74, "lowest_empty": -1.34}, "free_adsorbate": {"highest_filled": -8.22, "lowest_empty": -1.9}, "clean_slab_on_the_mesh": {"highest_filled": -5.81, "lowest_empty": -1.34}, "with_the_adsorbate_on_the_mesh": {"highest_filled": -5.66, "lowest_empty": -2.26, "shares_of_those_on_the_adsorbate": [0.0, 0.97]}}, "HSE06": {"clean_slab_over_the_whole_zone": {"highest_filled": -6.36}, "free_adsorbate": {"highest_filled": -9.23, "lowest_empty": -1.52}, "clean_slab_on_the_mesh": {"highest_filled": -6.44}, "with_the_adsorbate_on_the_mesh": {"highest_filled": -6.31, "lowest_empty": -1.82, "shares_of_those_on_the_adsorbate": [0.0, 0.97]}}}, "runs_below": "They are those on the slab with its adsorbate, and any that ran out of memory. The references' had like inputs, and are left out with their warnings. The first steps were stopped after six on purpose, which the DFT code can call a failure.", "run_times": ["relaxations with a learned potential, and not DFT (102 atoms): 31 s on one shared H100.", "search for poses with the learned potential PET-MAD-S 1.6.0 and D3 (102 atoms): 1,513 s on 16 vCPUs (Intel Xeon).", "r²SCAN+rVV10 first steps from several poses in the DFT code, 3 runs (102 atoms): 345 to 668 s each on 8 vCPUs (AMD EPYC, Intel Xeon).", "r²SCAN+rVV10 relaxation (102 atoms): 53 s on 8 vCPUs (Intel Xeon).", "r²SCAN+rVV10 single point, 2 runs (102 atoms): 262 to 616 s each on 8 vCPUs (Intel Xeon).", "rev-vdW-DF2 and RPBE single points (102 atoms): 58 s on 8 vCPUs (AMD EPYC).", "HSE06 single point (102 atoms): 989 s on 8 vCPUs (Intel Xeon).", "ωB97M-V single point (102 atoms): 1,370 s on 8 vCPUs (AMD EPYC)."]}